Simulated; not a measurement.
{"formula": "Nb2RhIr", "space_group": "P4/mmm", "property": "relaxed structure and formation energy", "method": {"name": "r²SCAN", "program": "dft", "known_error": "On alloys and other crystals with few anions or none in our tests, it missed measured formation enthalpies by 0.05 eV per atom and volumes by 1.5% on average. Its competing phases and elements may have used any of our builds. Put on one zero, their energies agreed within 0.13 meV per atom in nine of ten, but about one magnetic run in fifty ended in another state."}, "notes": ["A learned potential took the relaxation's first steps, and DFT finished it. No distortion of lower symmetry was looked for, except any that an order of spins or orbitals brings, so the crystal may be unstable against one.", "The values with spin–orbit coupling rest on a further run, with no atom moved. All the others leave it out.", "The hull is built from a list of measured and predicted phases of these elements, in the same method. Most of those were relaxed by a learned potential and then loosely by DFT, which in a few left the potential's cell as it was.", "In our tests the cohesive energies of 22 transition metals missed by 0.4 eV per atom on average, and a compound carries its elements' errors in proportion.", "The states at the Fermi level are averaged over about 0.1 eV.", "The formation energy is relative to bcc Nb, fcc Rh and fcc Ir.", "Our list of phases has no other structure of this formula, so none was compared."], "structure": {"cell": {"a": 4.04, "c": 3.857}, "sites": [["Nb", "2e", 0, 0.5, 0.5], ["Rh", "1a", 0, 0, 0], ["Ir", "1c", 0.5, 0.5, 0]], "relaxed_in": "r²SCAN", "before_relaxation": {"source": "a calculated one from the Alexandria database", "space_group": "P4/mmm", "cell": {"a": 4.07, "c": 3.888}, "sites": [["Nb", "2e", 0, 0.5, 0.5], ["Rh", "1a", 0, 0, 0], ["Ir", "1c", 0.5, 0.5, 0]]}}, "values": {"formation_energy_eV_per_atom": -0.527, "energy_above_hull_meV_per_atom": 26, "cohesive_energy_eV_per_atom": 6.88, "band_gap_eV": 0.0, "states_at_fermi_level_per_eV_per_atom": 0.78, "unenhanced_sommerfeld_coefficient_mJ_per_K2_per_mol_of_atoms": 1.84, "density_g_per_cm3": 12.69, "volume_Å3_per_atom": 15.73, "magnetic_order": "none", "formation_energy_with_spin_orbit_eV_per_atom": -0.527, "band_gap_with_spin_orbit_eV": 0.0, "states_at_fermi_level_with_spin_orbit_per_eV_per_atom": 0.79, "dimensions_of_bonding": 3, "is_polar": false, "nearest_neighbours_Å": {"Nb–Ir": 2.79, "Nb–Rh": 2.79}, "neighbours": {"Nb": "4 Rh at 2.79 Å, 4 Ir at 2.79 Å and 4 Nb at 2.86 Å [cuboctahedron]", "Rh": "8 Nb at 2.79 Å and 4 Ir at 2.86 Å [cuboctahedron]", "Ir": "8 Nb at 2.79 Å and 4 Rh at 2.86 Å [cuboctahedron]"}, "shortest_distances_of_other_pairs_Å": {"Rh–Rh": 3.86, "Ir–Ir": 3.86}, "lowest_mixture_of_other_formulas": [{"formula": "Nb3Ir", "space_group": "Pm-3n", "share_of_atoms": 0.333, "formation_energy_eV_per_atom": -0.487, "structure_is_from": "the Materials Project"}, {"formula": "NbRh3", "space_group": "P6_3/mmc", "share_of_atoms": 0.333, "formation_energy_eV_per_atom": -0.582, "structure_is_from": "the Materials Project"}, {"formula": "NbIr", "space_group": "Cmcm", "share_of_atoms": 0.333, "formation_energy_eV_per_atom": -0.59}], "energy_above_that_mixture_meV_per_atom": 26}, "notes_on_the_results": {"notes": ["No lower state came from starting with parallel or opposed spins. The first, coarse run had moments, which died in the relaxation."]}, "run_times": {"relaxation_and_ground_state": ["The learned potential PET-MAD, first guess at the structure, which DFT may not use (4 atoms): 10 s on 4 vCPUs (AMD EPYC).", "r²SCAN single point, 13 runs: from 4 s (4 atoms, 588 k-points, light settings) to 14 s (8 atoms, 288 k-points, spin-polarised, light settings) on 4 vCPUs (AMD EPYC), summing to 1.9 min.", "r²SCAN relaxation, 2 runs (4 atoms, 588 k-points, spin-polarised, 5 steps): 15 s each on 4 vCPUs (AMD EPYC).", "r²SCAN relaxation (4 atoms, 3,380 k-points, 5 steps): 11 s on 16 vCPUs (AMD EPYC).", "r²SCAN single point with band energies (4 atoms, 686 k-points, bands at 307 k-points): 12 s on 4 vCPUs (AMD EPYC).", "r²SCAN single point with density of states (4 atoms, 2,304 k-points): 14 s on 4 vCPUs (AMD EPYC).", "r²SCAN+SOC single point with density of states (4 atoms, 2,304 k-points): 15 s on 16 vCPUs (AMD EPYC).", "Together these used 19 vCPU-minutes."]}}